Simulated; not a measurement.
{"step": "CH2CCH* + O* → CH2CC* + OH*", "face": "Ir(211)", "about": "Part of a network of reactions for the thermal atomic layer deposition of Ir on itself. The slab was cut from the crystal at rev-vdW-DF2's lattice (a = 3.859 Å), and is 8.5 Å thick, with its lowest 50% of atoms held. It has (111) terraces three atoms wide, between (100) steps. In rev-vdW-DF2's tests of this slab with Cl, CO and an adatom, a finer k-mesh than the energies' moved an energy of adsorption by up to 0.008 eV (0.4%), a wider cell (where the site was the same) by 0.009 eV (0.5%), and more held layers by 0.02 eV (1.2%), where the percentages are of those energies' mean size.", "method": "Plane-wave PAW DFT in our DFT code. rev-vdW-DF2 made the structures and vibrations, from starts that learned potentials proposed, and r²SCAN+rVV10, optB88-vdW and RPBE are single points on those structures. optB88-vdW is close kin to rev-vdW-DF2, so their agreement shows little, and RPBE has no dispersion, so it binds large fragments too weakly. A star marks what is adsorbed. Each fragment is alone in its cell on a clean face, where a film that grows is crowded and rough. Energies are electronic, with no zero-point energy unless they say so. The slab is Ir72, with its lowest 36 atoms held, in a cell of 1.09 nm² by 25 Å, with a dipole correction. Its k-mesh is 2×2 shifted for structures and 3×3 shifted for energies, which are extrapolated from a Gaussian smearing of 0.2 eV. Each energy had a search for lower electronic states. rev-vdW-DF2's also tested for a magnet, and the other methods have spin only where it found one. Wavenumbers are with the slab held still, so by the reduced mass the stretch of a bond to one of its atoms is too low, by up to about half where that atom is much the lighter. Reactants and products are each at their lowest found, and apart, from runs that aren't among those timed here. Atoms count as bonded within 1.22 times the sum of their covalent radii plus 0.1 Å, and hollows of different stacking aren't told apart.", "search": "The learned potential PET-MAD began 18 scans and 40 guesses with the bonds half made, and refined the lowest, which it also tried at 24 other places. Another learned potential climbed from 32 copies of the lowest tops. DFT tried 1 of the lowest paths, and a lower one may exist. Moves between sites and conformers are taken to be faster than the step. One calculator jumped between all these structures, which is the likely cause of any warning on its trajectory's energy.", "known_errors": ["Against 15 barriers of small molecules on Ru, Rh, Ir and NiAl, derived from measurements (three are those of functionals that match molecular beams, one of them RPBE), the mean absolute error was 0.41 eV (46% of the mean size) in rev-vdW-DF2, 0.50 (55%) in r²SCAN+rVV10, 0.35 (39%) in optB88-vdW and 0.16 (18%) in RPBE. On average rev-vdW-DF2 put the 7 from the gas 0.56 eV (77%) too low, the 5 splittings on the surface 0.29 eV (31%) too low and the 3 recombinations 0.28 eV (22%) too high. In rev-vdW-DF2, 29 differences between them of over 0.2 eV (0.87 on average) were 58% off, and 86% had the right sign. So rev-vdW-DF2 missed our pass mark (0.2 eV and 25%, with differences under 50% off and 85% right in sign). RPBE met it. Trends between faces are barely tested. No measured case had a halogen, a precursor or a large ligand, or was on Mo or a silicide.", "A random 162 steps were searched again on PET-MAD alone, about three times as hard and from another seed. In rev-vdW-DF2 its top was over 0.1 eV lower (about 14% of a typical barrier) in 24, and that much higher in 11. Only 10 of the lower ones were converged saddles that lead to the products, and those were at most 0.5 eV lower.", "As a test of the program alone, VASP made r²SCAN+rVV10 single points on the same structures for 1099 steps of smaller fragments without spin. Its barriers differed from our DFT code's by a mean 0.004 eV (0.6% of their mean size), and by at most 0.03."], "outcome": "The top is a saddle that was converged on DFT's forces, with a negative curvature along its mode. DFT relaxations from its two sides gave the structures before and after it. Those could stop at 0.05 eV/Å, so either may be a shelf and no true minimum.", "top_above_the_reactants_eV": {"rev-vdW-DF2": 1.81, "r²SCAN+rVV10": 1.94, "optB88-vdW": 1.81, "RPBE": 1.84, "range": "0.13 eV, 7% of their mean size (0.13 eV without RPBE)"}, "reaction_energy_eV": {"rev-vdW-DF2": -0.12, "r²SCAN+rVV10": -0.15, "optB88-vdW": -0.09, "RPBE": -0.18, "range": "0.09 eV, 67% of their mean size (0.06 eV without RPBE)", "signs": "agree"}, "rates": {"about": "By transition-state theory, at kT/h over the highest in free energy of the top and the two sides, with no tunnelling, diffusion or count of equivalent paths. Where two fragments meet, a constant is per site, and is to be multiplied by both coverages. The adsorbate's atoms vibrate harmonically on a rigid slab, with imaginary modes and those under 50 cm⁻¹ raised to that, which understates the entropy of what is loosely bound.", "°C": [200, 300, 400], "forward": {"rev-vdW-DF2_zero_point_change_to_the_top_eV": -0.16, "rev-vdW-DF2_prefactor_over_the_top_at_300_°C_per_s": "9.9e+12", "log10_rate_constant_per_s": {"rev-vdW-DF2": [-4.6, -1.5, 0.7], "r²SCAN+rVV10": [-6.0, -2.7, -0.3], "optB88-vdW": [-4.6, -1.5, 0.7], "RPBE": [-4.9, -1.8, 0.5], "range": [1.4, 1.2, 1.0], "range_without_RPBE": [1.4, 1.2, 1.0]}}, "backward": {"rev-vdW-DF2_zero_point_change_to_the_top_eV": -0.16, "rev-vdW-DF2_prefactor_over_the_top_at_300_°C_per_s": "4.3e+12", "log10_rate_constant_per_s": {"rev-vdW-DF2": [-6.3, -2.9, -0.6], "r²SCAN+rVV10": [-8.0, -4.4, -1.8], "optB88-vdW": [-5.9, -2.7, -0.4], "RPBE": [-7.3, -3.8, -1.3], "range": [2.1, 1.7, 1.4], "range_without_RPBE": [2.1, 1.7, 1.4]}}}, "in_rev-vdW-DF2": {"apart": {"CH2CCH*": "C to 2 Ir (×2); C to 1 Ir", "O*": "O to 2 Ir", "CH2CC*": "C to 3 Ir; C to 2 Ir; C to 1 Ir", "OH*": "O to 2 Ir"}, "along_the_path": {"before": {"eV_against_the_top_on_the_structures_mesh": -1.08, "parting_C1–H2_Å": 1.09, "forming_H2–O7_Å": 2.42, "bonded": "C to 2 Ir (×2); C to 1 Ir; O to 2 Ir"}, "top": {"eV_against_the_top_on_the_structures_mesh": 0.0, "parting_C1–H2_Å": 1.53, "forming_H2–O7_Å": 1.13, "bonded": "C to 2 Ir (×2); C to 1 Ir; O to 2 Ir"}, "after": {"eV_against_the_top_on_the_structures_mesh": -0.34, "parting_C1–H2_Å": 2.92, "forming_H2–O7_Å": 0.98, "bonded": "C to 3 Ir; C to 2 Ir; C to 1 Ir; O to 2 Ir"}}, "at_the_top": {"bonds_to_the_slab_Å": {"C1–Ir(s)": [2.07, 2.14], "C3–Ir(s)": [2.04, 2.37], "C4–Ir(s)": [2.18], "O7–Ir(s)": [2.03, 2.05]}, "own_bonds_Å": {"C1–C3": 1.4, "C3–C4": 1.46, "C4–H5": 1.1, "C4–H6": 1.1, "H2–O7": 1.13}, "bader_charge_e": -0.97, "bader_charges_e": {"C1": -0.35, "H2": 0.5, "C3": -0.22, "C4": -0.09, "H5": 0.05, "H6": 0.05, "O7": -0.91}, "work_function_eV": {"clean": 5.53, "with_it": 5.3}, "d_band_centre_of_the_bonded_atoms_when_clean_eV": -2.08, "largest_move_of_a_slab_atom_Å": 0.11, "wavenumbers_cm-1": "828i 177 224 296 315 369 386 436 497 548 670 689 923 940 1021 1157 1243 1333 1392 2969 3046", "structure_Å": "C1 0.00 0.00 0.61; H2 -1.27 -0.62 1.20; C3 1.30 0.40 0.98; C4 1.95 1.35 1.86; H5 1.28 1.95 2.49; H6 2.83 0.97 2.38; O7 -2.15 -1.32 1.32; Ir(s) -0.15 -1.01 -1.27; Ir(s) 0.10 1.63 -0.67; Ir(s) 2.37 -0.19 -0.66; Ir(s) 2.63 2.40 0.07; Ir(s) -3.71 -1.00 0.07; Ir(s) -1.60 -2.86 0.07"}}, "run_times": ["a search for a fragment's poses with the learned potential PET-MAD (78 atoms): 332 s on 16 vCPUs (AMD EPYC).", "a search for a step's saddles with the learned potential PET-MAD (79 atoms): 1,405 s on 16 vCPUs (AMD EPYC).", "rev-vdW-DF2 search for a saddle and its ends in our DFT code, with the learned potential PET-MAD choosing the steps (79 atoms): 953 s on 16 vCPUs (Intel Xeon).", "rev-vdW-DF2 relaxation of a slab in our DFT code (72 atoms): 37 s on 16 vCPUs (AMD EPYC).", "rev-vdW-DF2 single point on a slab in our DFT code, with a search for lower electronic states, 3 runs (72 to 79 atoms): 23 to 358 s each on 16 vCPUs (AMD EPYC).", "r²SCAN+rVV10 single point on a slab in our DFT code, with a search for lower electronic states, 2 runs (72 to 79 atoms): 120 to 499 s each on 16 vCPUs (AMD EPYC, Intel Xeon).", "optB88-vdW single point on a slab in our DFT code, with a search for lower electronic states, 2 runs (72 to 79 atoms): 48 to 67 s each on 16 vCPUs (AMD EPYC).", "RPBE single point on a slab in our DFT code, with a search for lower electronic states, 2 runs (72 to 79 atoms): 37 to 174 s each on 16 vCPUs (AMD EPYC, Intel Xeon).", "searches for saddles and their ends with a learned potential, and not DFT (79 atoms): 21 s on one shared H100.", "rev-vdW-DF2 force constants of an adsorbate by finite differences in our DFT code, 2 runs (79 atoms): 814 to 925 s each on 16 vCPUs (Intel Xeon)."]}